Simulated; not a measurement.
{"step": "cyclo[C(C(C)(CH3))CHCHC(CH2)CHCH]* → cyclo[C(C(C)(CH3))CHCHC(CH)CHCH]* + H*", "face": "Ru(10-11)", "about": "Part of a network of reactions for the thermal atomic layer deposition of Ru on itself. The slab was cut from the crystal at rev-vdW-DF2's lattice (a = 2.711, c = 4.276 Å), and is 6.5 Å thick, with its lowest 50% of atoms held. In rev-vdW-DF2 its surface energy is 10% above that of the lowest face that was tried, (0001). In rev-vdW-DF2's tests of this slab with Cl, CO and an adatom, a finer k-mesh than the energies' moved an energy of adsorption by up to 0.02 eV (1.0%), a wider cell (where the site was the same) by 0.008 eV (0.4%), and more held layers by 0.09 eV (4.8%), where the percentages are of those energies' mean size.", "method": "Plane-wave PAW DFT in our DFT code. rev-vdW-DF2 made the structures and vibrations, from starts that learned potentials proposed, and r²SCAN+rVV10, optB88-vdW and RPBE are single points on those structures. optB88-vdW is close kin to rev-vdW-DF2, so their agreement shows little, and RPBE has no dispersion, so it binds large fragments too weakly. A star marks what is adsorbed. Each fragment is alone in its cell on a clean face, where a film that grows is crowded and rough. Energies are electronic, with no zero-point energy unless they say so. The slab is Ru96, with its lowest 48 atoms held, in a cell of 1.59 nm² by 22.5 Å, with a dipole correction. Its k-mesh is 2×2 shifted for structures and 2×2 shifted for energies, which are extrapolated from a Gaussian smearing of 0.2 eV. Each energy had a search for lower electronic states. rev-vdW-DF2's also tested for a magnet, and the other methods have spin only where it found one. Wavenumbers are with the slab held still, so by the reduced mass the stretch of a bond to one of its atoms is too low, by up to about half where that atom is much the lighter. Reactants and products are each at their lowest found, and apart, from runs that aren't among those timed here. Atoms count as bonded within 1.22 times the sum of their covalent radii plus 0.1 Å, and hollows of different stacking aren't told apart.", "search": "The learned potential PET-MAD began 18 scans and 40 guesses with the bonds half made, and refined the lowest, which it also tried at 24 other places. Another learned potential climbed from 32 copies of the lowest tops. DFT tried 2 of the lowest paths, and a lower one may exist. Moves between sites and conformers are taken to be faster than the step. One calculator jumped between all these structures, which is the likely cause of any warning on its trajectory's energy.", "known_errors": ["Against 15 barriers of small molecules on Ru, Rh, Ir and NiAl, derived from measurements (three are those of functionals that match molecular beams, one of them RPBE), the mean absolute error was 0.41 eV (46% of the mean size) in rev-vdW-DF2, 0.50 (55%) in r²SCAN+rVV10, 0.35 (39%) in optB88-vdW and 0.16 (18%) in RPBE. On average rev-vdW-DF2 put the 7 from the gas 0.56 eV (77%) too low, the 5 splittings on the surface 0.29 eV (31%) too low and the 3 recombinations 0.28 eV (22%) too high. In rev-vdW-DF2, 29 differences between them of over 0.2 eV (0.87 on average) were 58% off, and 86% had the right sign. So rev-vdW-DF2 missed our pass mark (0.2 eV and 25%, with differences under 50% off and 85% right in sign). RPBE met it. Trends between faces are barely tested. No measured case had a halogen, a precursor or a large ligand, or was on Mo or a silicide.", "A random 162 steps were searched again on PET-MAD alone, about three times as hard and from another seed. In rev-vdW-DF2 its top was over 0.1 eV lower (about 14% of a typical barrier) in 24, and that much higher in 11. Only 10 of the lower ones were converged saddles that lead to the products, and those were at most 0.5 eV lower.", "As a test of the program alone, VASP made r²SCAN+rVV10 single points on the same structures for 1099 steps of smaller fragments without spin. Its barriers differed from our DFT code's by a mean 0.004 eV (0.6% of their mean size), and by at most 0.03."], "outcome": "The top is a saddle that was converged on DFT's forces, with a negative curvature along its mode. DFT relaxations from its two sides gave the structures before and after it. Those could stop at 0.05 eV/Å, so either may be a shelf and no true minimum.", "top_above_the_reactants_eV": {"rev-vdW-DF2": 0.49, "r²SCAN+rVV10": 0.45, "optB88-vdW": 0.6, "RPBE": 0.58, "range": "0.15 eV, 28% of their mean size (0.15 eV without RPBE)"}, "reaction_energy_eV": {"rev-vdW-DF2": -0.08, "r²SCAN+rVV10": -0.17, "optB88-vdW": 0.02, "RPBE": 0.01, "range": "0.19 eV, of values near zero (0.19 eV without RPBE)", "signs": "too near zero to tell"}, "rates": {"about": "By transition-state theory, at kT/h over the highest in free energy of the top and the two sides, with no tunnelling, diffusion or count of equivalent paths. Where two fragments meet, a constant is per site, and is to be multiplied by both coverages. The adsorbate's atoms vibrate harmonically on a rigid slab, with imaginary modes and those under 50 cm⁻¹ raised to that, which understates the entropy of what is loosely bound.", "°C": [200, 300, 400], "forward": {"rev-vdW-DF2_zero_point_change_to_the_top_eV": -0.14, "rev-vdW-DF2_prefactor_over_the_top_at_300_°C_per_s": "4.4e+12", "log10_rate_constant_per_s": {"rev-vdW-DF2": [8.8, 9.5, 10.1], "r²SCAN+rVV10": [9.2, 9.9, 10.3], "optB88-vdW": [7.7, 8.6, 9.3], "RPBE": [7.9, 8.8, 9.4], "range": [1.5, 1.3, 1.0], "range_without_RPBE": [1.5, 1.3, 1.0]}}, "backward": {"rev-vdW-DF2_zero_point_change_to_the_top_eV": -0.02, "rev-vdW-DF2_prefactor_over_the_top_at_300_°C_per_s": "1.2e+13", "log10_rate_constant_per_s": {"rev-vdW-DF2": [7.1, 8.2, 9.0], "r²SCAN+rVV10": [6.5, 7.7, 8.6], "optB88-vdW": [7.1, 8.2, 8.9], "RPBE": [7.1, 8.2, 9.0], "range": [0.6, 0.5, 0.4], "range_without_RPBE": [0.6, 0.5, 0.4]}}}, "in_rev-vdW-DF2": {"apart": {"cyclo[C(C(C)(CH3))CHCHC(CH2)CHCH]*": "C to 4 Ru; C to 1 Ru (×8)", "cyclo[C(C(C)(CH3))CHCHC(CH)CHCH]*": "C to 4 Ru; C to 1 Ru (×7); C to 2 Ru", "H*": "H to 3 Ru"}, "along_the_path": {"before": {"eV_against_the_top_on_the_structures_mesh": -0.5, "parting_C13–H15_Å": 1.12, "bonded": "C to 4 Ru; C to 1 Ru (×7); C to 2 Ru"}, "top": {"eV_against_the_top_on_the_structures_mesh": 0.0, "parting_C13–H15_Å": 1.66, "bonded": "C to 4 Ru; C to 1 Ru (×7); C to 2 Ru; H to 1 Ru"}, "after": {"eV_against_the_top_on_the_structures_mesh": -0.45, "parting_C13–H15_Å": 2.6, "bonded": "C to 4 Ru; C to 1 Ru (×7); C to 2 Ru; H to 3 Ru"}}, "at_the_top": {"bonds_to_the_slab_Å": {"C1–Ru(s)": [2.07, 2.12, 2.15, 2.27], "C2–Ru(s)": [2.22], "C7–Ru(s)": [2.49], "C8–Ru(s)": [2.17], "C10–Ru(s)": [2.22], "C12–Ru(s)": [2.15], "C13–Ru(s)": [2.07, 2.15], "H15–Ru(s)": [1.68], "C16–Ru(s)": [2.18], "C18–Ru(s)": [2.25]}, "own_bonds_Å": {"C1–C2": 1.45, "C2–C3": 1.51, "C2–C7": 1.48, "C7–C8": 1.44, "C8–C10": 1.43, "C10–C12": 1.46, "C12–C13": 1.45, "C12–C16": 1.45, "C7–C18": 1.45, "C16–C18": 1.45}, "bader_charge_e": -1.17, "bader_charges_e": {"C1": -0.57, "C2": -0.06, "C3": 0.03, "C7": -0.06, "C8": -0.1, "C10": -0.1, "C12": -0.07, "C13": -0.27, "C16": -0.11, "C18": -0.1}, "work_function_eV": {"clean": 5.2, "with_it": 4.46}, "d_band_centre_of_the_bonded_atoms_when_clean_eV": -1.37, "largest_move_of_a_slab_atom_Å": 0.2, "wavenumbers_cm-1": "881i 117 134 167 184 215 228 292 329 347 352 403 427 449 484 493 506 551 562 577 613 628 682 755 772 782 814 821 836 915 942 995 1004 1031 1082 1088 1199 1216 1245 1250 1289 1333 1349 1370 1391 1412 1420 1426 1753 2902 2974 2986 3000 3027 3047 3065 3068", "structure_Å": "C1 0.00 0.00 0.87; C2 1.06 -0.14 1.84; C3 1.43 0.87 2.90; H4 0.90 0.64 3.84; H5 1.14 1.89 2.58; H6 2.51 0.88 3.10; C7 1.40 -1.56 2.04; C8 2.73 -2.03 2.28; H9 3.51 -1.35 2.65; C10 3.00 -3.42 2.07; H11 3.99 -3.82 2.33; C12 1.88 -4.36 2.02; C13 1.96 -5.73 1.56; H14 1.42 -6.50 2.13; H15 3.50 -6.32 1.43; C16 0.52 -3.89 2.17; H17 -0.24 -4.53 2.63; C18 0.27 -2.47 2.03; H19 -0.67 -2.07 2.42; Ru(s) 0.07 -2.02 -0.17; Ru(s) 1.81 0.14 -0.23; Ru(s) -0.24 1.86 -0.01; Ru(s) -1.96 -0.28 0.04; Ru(s) 2.80 -2.35 0.14; Ru(s) 0.89 -4.55 0.12; Ru(s) 3.01 -6.19 -0.17"}}, "notes": ["Whatever has over nine atoms other than H is in a wider cell than the rest. Each energy is taken against its own cell's clean slab."], "run_times": ["a search for a fragment's poses with the learned potential PET-MAD (115 atoms): 698 s on 16 vCPUs (Intel Xeon).", "a search for a step's saddles with the learned potential PET-MAD (115 atoms): 625 s on 16 vCPUs (AMD EPYC).", "rev-vdW-DF2 search for a saddle and its ends in our DFT code, with the learned potential PET-MAD choosing the steps (115 atoms): 1,339 s on 16 vCPUs (AMD EPYC).", "rev-vdW-DF2 relaxation of a slab in our DFT code (96 atoms): 107 s on 16 vCPUs (Intel Xeon).", "rev-vdW-DF2 single point on a slab in our DFT code, with a search for lower electronic states, 3 runs (96 to 115 atoms): 80 to 923 s each on 16 vCPUs (Intel Xeon).", "r²SCAN+rVV10 single point on a slab in our DFT code, with a search for lower electronic states, 2 runs (96 to 115 atoms): 262 to 357 s each on 16 vCPUs (AMD EPYC, Intel Xeon).", "optB88-vdW single point on a slab in our DFT code, with a search for lower electronic states, 2 runs (96 to 115 atoms): 49 to 76 s each on 16 vCPUs (AMD EPYC, Intel Xeon).", "RPBE single point on a slab in our DFT code, with a search for lower electronic states, 2 runs (96 to 115 atoms): 49 to 51 s each on 16 vCPUs (AMD EPYC, Intel Xeon).", "searches for saddles and their ends with a learned potential, and not DFT (115 atoms): 24 s on one shared H100.", "rev-vdW-DF2 force constants of an adsorbate by finite differences in our DFT code, 4 runs (115 atoms): 940 to 3,154 s each on 16 vCPUs (AMD EPYC, Intel Xeon)."]}